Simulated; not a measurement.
{"material": "amorphous C₅₄H₃₇Si₉ at 2.378 g/cm³", "family": "covalent amorphous films", "design": {"base": "C", "second": "H", "second_percent": 37, "third": "Si", "third_percent": 9, "fourth": null, "fourth_percent": 0, "packing": 97}, "nominal_atomic_percent": {"C": 54.0, "H": 37.0, "Si": 9.0}, "method": "One cell of this glass, which learned potentials quenched from the melt and DFT then relaxed. One cell's values scatter about the glass's. Springs hindered gas molecules from forming while it was hot, and where there is Si they also hinder any O from bonding to C or H. The density is an input. So fast a quench leaves far more dangling bonds than a real film has, and the composition may really crystallise or unmix. VASP then calculated the cells in r²SCAN+rVV10 at one k-point, without spin. A cell counts as relaxed if no force is over 0.15 eV/Å. A learned potential proposes how the ions follow a strain or a field, and directions in which it slides are pinned. That can leave one cell's modulus a fifth too high. The moduli are Voigt's averages, an upper bound. Neighbours are counted within 0.4 Å of the sum of their covalent radii but not across four-membered rings, and their means are over the atoms other than hydrogen. The mean bond length averages each kind of bond's median, and leaves out bonds to hydrogen. The formation energy is from the elements' crystals and molecules, whose runs had their own cutoff and k-meshes, with no correction. The electrons' responses are plain r²SCAN's. The spectrum is of independent electrons on a finer mesh, with the empty bands raised by HSE06's shift. The index is at 633 nm, from ε∞ in a finite field, with that spectrum's dispersion. A defect's absorption can pull a cell's index below √ε∞.", "check_against_measurements": {"summary": "Against measurements on deposited films, at their measured densities, this method's mean error, and its root-mean-square error in a change, were: Young's modulus 15% high and 31% (9 cases, and 4 with no value); index 31% high and 76% (10 cases, and 7 with no value); dielectric constant κ 4% low and 23% (13 cases, and 1 with no value). Over amorphous materials of all sorts, they were 1% high and 2% for 50 bond lengths, and 1% high and 13% for 53 coordination numbers. The index did no better than predicting no change. No formation energy or thermal conductivity was compared.", "properties": {"Young's modulus": {"bar": "missed, with an error in a change of 31%, against a bar of 22% and 143% for predicting no change", "least_change_taken_as_resolved": "37%"}, "dielectric constant κ": {"bar": "missed, with an error in a change of 23%, against a bar of 15% and 40% for predicting no change", "least_change_taken_as_resolved": "27%"}, "mean bond length": {"bar": "missed, with an error in a change of 2.7% among films, against a bar of 2% and 22% for predicting no change", "least_change_taken_as_resolved": "4%"}, "mean coordination number": {"bar": "missed, with an error in a change of 13% (15% among films), against a bar of 10% and 69% for predicting no change", "least_change_taken_as_resolved": "17%"}}, "failed": {"refractive index": "an error in a change of 76%, against a bar of 3.5% and 18% for predicting no change"}}, "atoms_in_the_cell": {"C": 73, "H": 50, "Si": 12}, "density_g_per_cm3": 2.378, "youngs_modulus_gpa": 194.615, "mean_coordination": 3.706, "mean_bond_length_angstrom": 1.64, "formation_energy_ev_per_atom": 0.254, "pressure_gpa": 16.101, "bulk_modulus_gpa": 156.658, "shear_modulus_gpa": 75.26, "hse06_gap_between_levels_at_gamma_ev": 0.373, "failures": ["It gave no response to a field. Its gap in r²SCAN is under 0.25 eV, which is too narrow for a finite field."], "structure_from_the_learned_potential": {"cubic_cell_side_angstrom": 9.593, "positions_angstrom": {"C": [[8.231, 4.705, 9.083], [0.952, 7.77, 3.781], [3.968, 2.27, 0.075], [4.304, 9.253, 2.016], [4.287, 3.978, 5.42], [4.99, 5.153, 7.321], [6.732, 7.47, 9.299], [3.878, 4.626, 6.666], [6.307, 4.532, 7.419], [4.467, 4.435, 2.518], [0.194, 0.11, 2.366], [6.73, 2.226, 4.472], [3.839, 0.099, 8.398], [9.379, 9.48, 7.745], [9.392, 6.485, 1.668], [8.392, 9.104, 8.636], [2.054, 3.188, 5.13], [5.582, 8.859, 6.75], [8.179, 1.832, 9.446], [6.734, 0.138, 0.722], [3.786, 5.754, 3.07], [5.723, 7.793, 5.723], [6.996, 0.702, 4.39], [6.03, 6.196, 9.062], [6.377, 0.997, 1.775], [1.494, 8.67, 6.113], [6.105, 8.435, 0.53], [8.018, 4.115, 0.881], [4.889, 8.205, 1.174], [4.43, 4.537, 1.001], [8.931, 2.304, 8.403], [2.534, 4.724, 7.032], [0.207, 8.518, 6.799], [7.795, 2.682, 0.901], [1.604, 1.769, 0.36], [1.555, 4.114, 6.205], [7.434, 2.899, 5.662], [3.76, 3.283, 3.182], [4.043, 7.363, 7.767], [0.94, 9.184, 1.171], [8.302, 3.791, 3.62], [7.988, 7.688, 8.632], [2.716, 9.274, 9.129], [4.98, 6.302, 8.02], [5.871, 9.553, 3.848], [6.608, 3.174, 6.915], [4.45, 1.423, 8.543], [1.802, 8.651, 4.623], [3.172, 3.911, 4.444], [6.942, 5.111, 8.471], [1.794, 0.433, 0.306], [7.801, 0.459, 9.487], [4.157, 6.98, 0.996], [7.142, 2.174, 2.015], [4.897, 3.429, 0.135], [4.518, 8.726, 7.656], [5.163, 5.851, 0.749], [2.856, 5.404, 4.209], [6.527, 0.215, 6.74], [0.025, 1.354, 7.526], [7.537, 0.212, 5.694], [2.505, 1.876, 5.766], [1.272, 4.024, 2.105], [5.427, 0.359, 2.656], [8.279, 3.989, 5.095], [3.15, 6.501, 1.972], [8.514, 7.585, 2.277], [2.55, 2.749, 9.466], [5.433, 8.243, 4.332], [9.088, 3.76, 8.21], [3.622, 1.069, 5.184], [9.321, 8.485, 3.217], [7.342, 2.837, 3.272]], "H": [[8.101, 8.223, 1.514], [4.605, 1.434, 5.421], [1.068, 1.633, 7.427], [4.37, 2.012, 7.633], [8.916, 0.672, 2.04], [3.631, 8.793, 2.733], [5.123, 6.914, 5.89], [5.512, 4.446, 2.856], [2.13, 9.336, 6.674], [3.546, 0.96, 4.113], [3.514, 7.058, 6.841], [4.484, 2.523, 3.43], [5.146, 4.52, 5.008], [4.88, 3.825, 8.729], [5.676, 2.655, 6.785], [7.805, 0.62, 3.664], [4.016, 1.752, 1.019], [2.836, 8.32, 4.553], [6.737, 7.404, 5.772], [0.544, 3.932, 8.533], [0.822, 0.798, 2.928], [5.908, 3.089, 0.316], [2.426, 2.957, 8.397], [4.37, 8.131, 4.157], [7.649, 7.147, 2.777], [1.795, 0.065, 4.221], [1.253, 2.983, 4.423], [3.685, 0.338, 1.445], [3.624, 0.087, 5.628], [5.51, 1.267, 8.711], [2.733, 2.054, 6.812], [3.035, 2.77, 2.564], [7.122, 4.577, 1.312], [0.312, 8.561, 0.546], [1.634, 1.252, 5.757], [1.684, 4.319, 3.05], [4.602, 6.351, 3.466], [3.278, 5.932, 5.069], [7.052, 2.678, 7.767], [5.669, 2.389, 4.491], [6.563, 0.958, 7.5], [0.694, 2.08, 0.831], [5.89, 5.962, 1.57], [1.196, 2.948, 2.198], [9.591, 1.555, 4.692], [4.63, 2.982, 5.614], [5.89, 7.512, 3.645], [8.699, 8.82, 4.031], [7.953, 8.814, 5.545], [1.772, 8.526, 1.579]], "Si": [[2.521, 4.448, 0.771], [1.442, 6.932, 6.737], [8.634, 6.991, 6.874], [8.161, 5.886, 4.828], [1.49, 6.974, 2.255], [9.177, 4.681, 2.221], [1.751, 5.661, 8.625], [2.922, 7.452, 9.204], [8.746, 1.55, 5.885], [9.429, 4.506, 6.483], [9.236, 6.282, 9.393], [1.011, 6.063, 4.65]]}}, "structure_relaxed_by_dft": {"cubic_cell_side_angstrom": 9.593, "positions_angstrom": {"C": [[8.208, 4.706, 9.103], [0.963, 7.795, 3.808], [3.961, 2.242, 0.083], [4.291, 9.196, 2.04], [4.291, 4.022, 5.386], [4.966, 5.126, 7.318], [6.733, 7.463, 9.277], [3.842, 4.622, 6.655], [6.277, 4.5, 7.433], [4.523, 4.455, 2.491], [0.16, 0.1, 2.359], [6.709, 2.194, 4.483], [3.827, 0.07, 8.398], [9.395, 9.509, 7.742], [9.383, 6.454, 1.746], [8.379, 9.105, 8.606], [2.059, 3.22, 5.083], [5.626, 8.822, 6.789], [8.137, 1.833, 9.448], [6.708, 0.12, 0.708], [3.8, 5.767, 3.006], [5.789, 7.769, 5.753], [7.015, 0.676, 4.397], [6.029, 6.2, 9.017], [6.365, 0.968, 1.787], [1.542, 8.756, 6.105], [6.088, 8.41, 0.521], [7.989, 4.111, 0.894], [4.847, 8.177, 1.134], [4.473, 4.518, 0.974], [8.954, 2.328, 8.445], [2.495, 4.732, 7.016], [0.25, 8.567, 6.797], [7.736, 2.676, 0.896], [1.59, 1.761, 0.382], [1.521, 4.19, 6.101], [7.404, 2.868, 5.676], [3.802, 3.301, 3.15], [4.009, 7.343, 7.682], [0.928, 9.167, 1.18], [8.233, 3.797, 3.63], [8.02, 7.683, 8.634], [2.68, 9.265, 9.089], [4.961, 6.298, 7.972], [5.884, 9.512, 3.857], [6.576, 3.138, 6.932], [4.438, 1.391, 8.549], [1.821, 8.714, 4.606], [3.192, 3.937, 4.398], [6.918, 5.095, 8.469], [1.769, 0.423, 0.305], [7.77, 0.457, 9.468], [4.113, 6.952, 0.907], [7.108, 2.159, 2.021], [4.896, 3.398, 0.106], [4.504, 8.712, 7.611], [5.159, 5.85, 0.689], [2.873, 5.424, 4.153], [6.579, 0.189, 6.768], [0.026, 1.382, 7.544], [7.573, 0.191, 5.698], [2.516, 1.94, 5.766], [1.256, 3.992, 2.136], [5.419, 0.316, 2.668], [8.225, 4.005, 5.109], [3.103, 6.408, 1.86], [8.499, 7.555, 2.348], [2.546, 2.75, 9.499], [5.45, 8.21, 4.375], [9.083, 3.771, 8.253], [3.637, 1.115, 5.197], [9.323, 8.489, 3.245], [7.305, 2.83, 3.288]], "H": [[8.046, 8.162, 1.577], [4.628, 1.454, 5.462], [1.067, 1.655, 7.419], [4.342, 1.962, 7.625], [8.862, 0.624, 2.019], [3.672, 8.687, 2.778], [5.238, 6.856, 5.917], [5.563, 4.496, 2.85], [2.158, 9.44, 6.663], [3.577, 1.016, 4.122], [3.55, 7.033, 6.704], [4.512, 2.522, 3.391], [5.132, 4.606, 4.984], [4.813, 3.781, 8.698], [5.629, 2.638, 6.813], [7.812, 0.606, 3.657], [4.02, 1.713, 1.027], [2.857, 8.396, 4.515], [6.82, 7.434, 5.767], [0.553, 3.963, 8.562], [0.759, 0.836, 2.902], [5.916, 3.058, 0.221], [2.404, 2.995, 8.437], [4.381, 8.092, 4.229], [7.665, 7.108, 2.903], [1.787, 0.125, 4.184], [1.28, 2.971, 4.36], [3.606, 0.291, 1.54], [3.618, 0.128, 5.632], [5.503, 1.239, 8.703], [2.742, 2.161, 6.808], [3.073, 2.801, 2.521], [7.1, 4.586, 1.335], [0.32, 8.501, 0.573], [1.647, 1.309, 5.768], [1.652, 4.363, 3.066], [4.587, 6.423, 3.357], [3.291, 5.968, 5.013], [7.02, 2.637, 7.78], [5.643, 2.319, 4.472], [6.532, 1.01, 7.444], [0.705, 2.074, 0.906], [5.878, 6.01, 1.517], [1.21, 2.916, 2.271], [0.032, 1.583, 4.72], [4.674, 3.043, 5.572], [5.906, 7.467, 3.696], [8.71, 8.833, 4.061], [8.021, 8.806, 5.563], [1.767, 8.556, 1.629]], "Si": [[2.53, 4.486, 0.825], [1.603, 7.034, 6.771], [8.793, 6.946, 6.908], [8.157, 5.934, 4.875], [1.49, 6.956, 2.305], [9.166, 4.645, 2.233], [1.715, 5.599, 8.615], [2.872, 7.444, 9.105], [8.746, 1.555, 5.896], [9.397, 4.463, 6.473], [9.226, 6.291, 9.464], [1.034, 6.066, 4.738]]}}, "run_times": ["melt and quenches on learned NEPs in LAMMPS, and an anneal on PET-MAD-S 1.6, 6 runs (135 to 136 atoms): 7,006 to 9,777 s each on 4 vCPUs (AMD EPYC, Intel Xeon).", "r²SCAN+rVV10 relaxation in VASP, 6 runs (135 to 136 atoms): 385 to 1,160 s each on 16 vCPUs (AMD EPYC, Intel Xeon).", "r²SCAN response to a field in VASP, with no result, 2 runs: 42 to 51 s each on 16 vCPUs (AMD EPYC).", "r²SCAN+rVV10 elastic constants in VASP, 6 runs (135 to 136 atoms): 593 to 1,182 s each on 16 vCPUs (AMD EPYC).", "HSE06 levels in VASP, 4 runs (135 to 136 atoms): 80 to 510 s each on 16 vCPUs (AMD EPYC).", "r²SCAN optical spectrum in VASP, 4 runs (135 to 136 atoms): 229 to 574 s each on 16 vCPUs (AMD EPYC, Intel Xeon).", "r²SCAN response to a field in VASP, 2 runs (135 atoms): 1,158 to 1,357 s each on 16 vCPUs (AMD EPYC).", "r²SCAN+rVV10 force constants in VASP (135 atoms): 762 s on 16 vCPUs (AMD EPYC).", "r²SCAN+rVV10 force constants in VASP, with no result: 362 s on 16 vCPUs (AMD EPYC)."]}